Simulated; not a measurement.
{"formula": "TaGe2", "space_group": "P6_222", "property": "plasma frequency and Fermi velocity", "method": {"name": "r²SCAN", "program": "The DFT code and BoltzTraP2 26.3.1", "known_error": "In our tests on 28 metals, its plasma frequencies missed the measured ones by 13% in the median and were mostly too high, most of all in the magnets Fe and FeSn, at 1.7 and 2.6 times the measured."}, "notes": ["BoltzTraP2 interpolated the bands from 126 irreducible k-points. The sums over the Fermi surface are at 300 K, without spin–orbit coupling. The plasma frequency is Drude's, unscreened. All electrons are taken to have one mean free path λ, which isn't calculated. Correlations that make electrons heavier are left out."], "values": {"plasma_frequency_eV": 3.84, "rms_fermi_velocity_1e5_m_per_s": 4.74, "resistivity_times_mean_free_path_1e-16_ohm_m2": 17.4, "lowest_plasma_frequency_eV": 3.82, "highest_plasma_frequency_eV": 3.88, "resistivity_times_mean_free_path_along_best_axis_1e-16_ohm_m2": 16.4, "resistivity_times_mean_free_path_along_worst_axis_1e-16_ohm_m2": 19.7}, "structure": {"cell": {"a": 4.973, "c": 6.737}, "sites": [["Ta", "3c", 0.5, 0, 0], ["Ge", "6i", 0.1634, 0.3268, 0]], "relaxed_in": "r²SCAN", "starting_structure": "a measured one from the Crystallography Open Database"}, "ground_state": {"method": "r²SCAN", "program": "dft", "energy_above_hull_meV_per_atom": 26, "magnetic_order": "none"}, "notes_on_the_results": {"notes": ["The plasma frequency is 3.82 eV in the ab plane and 3.88 along c, with a root mean square of 3.84.", "The resistivity times λ is 16.4 × 10⁻¹⁶ Ω m² in the ab plane and 19.7 along c, with a harmonic mean of 17.4."]}, "run_times": {"this_property": ["r²SCAN single point with band energies, 2 runs (9 atoms, 384 k-points): 24 s (bands at 56 k-points) and 40 s (bands at 126 k-points) on 4 vCPUs (AMD EPYC).", "r²SCAN single point with band energies (9 atoms, 384 k-points, bands at 320 k-points): 20 s on 16 vCPUs (Intel Xeon).", "BoltzTraP2, band interpolation and Boltzmann transport, 2 runs (9 atoms, 4 bands): 6 s (56 irreducible k-points) and 6 s (126 irreducible k-points) on 4 vCPUs (AMD EPYC).", "Together these used 10 vCPU-minutes."]}}